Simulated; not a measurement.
{"formula": "YbHg", "space_group": "Pm-3m", "property": "orbital make-up of the electronic states", "method": {"name": "r²SCAN, with Löwdin's projections of the states", "program": "our DFT code", "known_error": "In our tests on 61 crystals, our DFT code and VASP agreed within 0.05 eV on a centre and 1 point on a share nine times in ten, but another choice of orbitals often changes a share by 10 to 60% of itself, and typically moves a centre by 0.1 eV, or by 0.3 for an early metal's d and 0.7 for a metal's p."}, "notes": ["Our DFT code projects the states on free atoms' orbitals, made orthogonal by Löwdin's method, and our own script averages over energy, so counts and shares are approximate.", "A shell's centre is the mean energy of the middle 80% of its filled states, over all its element's atoms, and its marks are the means around their 10% and 90% points. Its count includes its share of the bonds, so a formally empty shell has one too.", "Energies are from the Fermi level, and states are counted down to −12 eV, or −17 for Yb 5d and Hg 5d. A shell may have gaps between its marks, so its centre is a mean and needn't be a level. Weight in a distant band can pull a mark far out, and the centre too.", "Densities of states are of both spins, and are converged to about 5%, except beside narrow peaks and in dips. Those at the Fermi level are averaged over about 0.1 eV, so beside a steep edge they take in its tail.", "The rest of the states lies in shells that aren't named, such as most elements' outer s, or in no orbital, as between the atoms. Most metals' empty p shells aren't projected on, so their neighbours' counts and shares take in part of that weight.", "The d shell of Yb is wide enough to take in part of the neighbours' states, so its weight in the filled states and at the Fermi level can be too high.", "These states are calculated without spin–orbit coupling, which would split Hg 5d and Yb 4f.", "The remaining notes are on the crystal's structure and ground state.", "r²SCAN binds trivalent Yb too weakly, by about 0.6 eV for each Yb atom beyond its usual error, and divalent YbCl₂ by 0.4, in our tests against measurement. It also puts Yb's filled 4f levels too high, which narrows the gap of a compound of divalent Yb or closes it."], "caution": "The crystal's structure or ground state is in some doubt; see the notes after the results.", "values": {"filled_shells": {"Yb 5d": {"electrons_per_atom": 2.2, "centre_eV": -2.67, "lower_mark_eV": -7.0, "upper_mark_eV": -0.4}, "Yb 4f": {"electrons_per_atom": 13.8, "centre_eV": -0.34, "lower_mark_eV": -0.4, "upper_mark_eV": -0.3}, "Hg 5d": {"electrons_per_atom": 9.8, "centre_eV": -7.74, "lower_mark_eV": -8.0, "upper_mark_eV": -7.4}}, "states_at_the_fermi_level_per_eV_per_atom": 0.94, "mean_states_per_eV_per_atom_in_ranges_from_the_fermi_level": {"−1.5 to 0 eV": 5.12, "−0.3 to 0 eV": 4.96, "0 to 0.3 eV": 0.71, "0 to 1.5 eV": 0.54}, "shares_at_the_fermi_level_percent": {"Yb 4f": 48, "Yb 5d": 32, "Hg 5d": 1, "the rest": 20}, "states_at_the_fermi_level_per_eV_per_atom_of_its_element": {"Yb 5d": 0.6, "Yb 4f": 0.9, "Hg 5d": 0.015}}, "structure": {"cell": {"a": 3.7}, "sites": [["Yb", "1a", 0, 0, 0], ["Hg", "1b", 0.5, 0.5, 0.5]], "relaxed_in": "r²SCAN", "starting_structure": "a measured one from the Crystallography Open Database"}, "ground_state": {"method": "r²SCAN", "program": "our DFT code", "energy_above_hull_meV_per_atom": 0, "magnetic_order": "none"}, "notes_on_the_results": {"notes": ["Within 1.5 eV of the Fermi level the density of states, per eV and atom and averaged over about 0.1 eV, is highest (30.97) at −0.35 eV. It stays above half of that from −0.42 to −0.23 eV. Within 1.5 eV of the Fermi level it is lowest (0.36) at the lower end of that range.", "The remaining notes are on the crystal's structure and ground state.", "Spin–orbit coupling takes the ground state's density of states at the Fermi level from 0.94 to 1.66 per eV per atom. So large a change may come from a sharp peak, and is then unreliable."]}, "run_times": {"this_property": ["Our DFT code, r²SCAN single point with density of states (2 atoms, 10×10×10 k-mesh, 18×18×18 k-mesh for the density of states): 7 s on 4 vCPUs (AMD EPYC)."]}}